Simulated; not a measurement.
{"layers_of": "CH3", "formula": "CH3", "series": "Only the coverage changes.", "face": "TiN(100)", "about": "Part of a network of reactions for the thermal atomic layer deposition of TiN on itself. The slab was cut from the crystal at rev-vdW-DF2's lattice (a = 4.230 Å), and is 6.4 Å thick, with its lowest 50% of atoms held and N and Ti outermost. In rev-vdW-DF2 it had the lowest surface energy of 6 endings with the film's own formula, of 6 low-index faces that aren't polar, each in its smallest cell. In rev-vdW-DF2's tests of this slab with Cl, CO and an adatom, a finer k-mesh than the energies' moved an energy of adsorption by up to 0.03 eV (1.4%), a wider cell (where the site was the same) by 0.010 eV (0.5%), and more held layers by 0.12 eV (6.2%), where the percentages are of those energies' mean size. Its low work function can bring the program's warning of density in the vacuum, but 7.5 Å more vacuum moved the energies of NH₃, NH₂ and Br by under 0.001 eV (0.1% of their binding). Vibrations are taken on a rigid slab, so by the reduced mass the stretch of a bond to one of its N, other than H's, can be a quarter or more too low.", "method": "Plane-wave PAW DFT in our DFT code. rev-vdW-DF2 made the structures and vibrations, from starts that learned potentials proposed, and r²SCAN+rVV10, optB88-vdW and RPBE are single points on those structures. optB88-vdW is close kin to rev-vdW-DF2, so their agreement shows little. RPBE has no dispersion, so it binds large fragments too weakly, to the slab and to each other. A star marks what is adsorbed. Energies are electronic, with no zero-point energy unless they say so. PET-MAD ran with D3 dispersion. The slab is Ti48N48, with its lowest 48 atoms held, in a cell of 1.07 nm² by 22.5 Å, with a dipole correction. Its k-mesh is 2×2 shifted for structures and 3×3 for energies, which are extrapolated from a Gaussian smearing of 0.2 eV. Each energy had a search for lower electronic states. rev-vdW-DF2's also tested for a magnet, and the other methods have spin only where it found one. Each layer is the lowest that was found with every copy whole and touching the slab, and with no atom of the slab over about 1.8 Å from its site. It has to repeat with the cell, so an order that doesn't fit is missed. Copies may not come within bonding distance, of about 1.25 single bonds, except by metal, Si or B atoms, or as bare P. Nothing here tests a layer against breaking up, or against a compound of the film.", "known_errors": ["Against 9 binding energies of H, O and small molecules on Ru, Rh and Ir, derived from measurements, the mean absolute error was 0.33 eV (29% of the mean size) in rev-vdW-DF2, 0.49 (43%) in r²SCAN+rVV10, 0.33 (29%) in optB88-vdW and 0.29 (25%) in RPBE. In rev-vdW-DF2, all of them were too strong. RPBE's error is mostly that of NH₃ and two alkanes, which it binds too weakly or not at all. In rev-vdW-DF2, 7 differences between them of over 0.2 eV (0.61 on average) were 25% off, and 100% had the right sign. So rev-vdW-DF2 missed our pass mark (0.2 eV and 25%, with differences under 50% off and 85% right in sign). Trends between faces are barely tested. No measured case had a halogen, a precursor or a large ligand, or was on Mo or a compound.", "Against the 7 densest layers seen in vacuum on Ru and Rh, the mean absolute error was 0.10 of a layer (17% of the mean size) in rev-vdW-DF2, 0.14 (23%) in r²SCAN+rVV10, 0.10 (17%) in optB88-vdW and 0.08 (14%) in RPBE. Ours end where one more molecule binds by under 30 kT, partly at assumed temperatures, and Cl's and Br's were 56% and 31% too dense in rev-vdW-DF2, though slow sticking may limit the measured ones. Against 2 measured falls of binding with coverage on Ru, the mean absolute error was 0.18 eV (41% of the mean size) in rev-vdW-DF2, 0.15 (34%) in r²SCAN+rVV10, 0.18 (40%) in optB88-vdW and 0.07 (16%) in RPBE. So rev-vdW-DF2 met our pass mark (20% in the layers, and 0.2 eV and 50% in the falls). No measured case was of a large ligand, or on Mo or a compound.", "For 42 random fragments and faces, a search twice as long from another seed differed by 0.010 eV a copy on average over 216 counts (4% of their mean change with coverage), and 0.24 at worst, where no atom of the slab had moved by over 0.8 Å. Where one had, it was 0.037 eV a copy on average over 69 counts (11% of their mean change with coverage), and 0.23 at worst.", "In 54 random cases with no spin in the narrower cells, VASP's r²SCAN+rVV10 gave the changes in a copy's mean energy with coverage within 0.011 eV of this program's on average (2.4% of their mean size), and 0.05 eV at worst."], "search": "At each count the learned potential PET-MAD began 48 to 96 relaxations, of ordered and random arrangements and of changes to the lowest. Another learned potential also ranked the lowest, with short anneals. DFT relaxed up to 4 of each count, and a lower one may exist.", "reaction": "CH3(g) → CH3*", "how_to_read": "A further copy's energy is the mean for those added since the row before. Structures have z from the clean slab's highest atom, and leave out H. Distances between copies leave out H. Only the last listed copy vibrates, with everything else still, and it needn't be a typical one.", "clean_face_in_rev-vdW-DF2": {"sides_Å": [[10.78, 0.0], [-4.15, 9.96]], "repeats_of_its_smallest_cell": 12, "work_function_eV": 3.17, "highest_atoms_Å": "Ti 2.91 7.05 -2.17; Ti 5.40 5.39 -2.17; Ti 7.89 3.73 -2.17; Ti -1.24 6.22 -2.17; Ti 1.25 4.56 -2.17; Ti 3.74 2.90 -2.17; Ti 6.23 1.24 -2.17; Ti 4.57 9.54 -2.17; Ti -0.40 2.08 -2.17; Ti 2.08 0.42 -2.17; Ti 0.42 8.71 -2.17; Ti 7.06 7.88 -2.17; N 2.50 9.13 -2.15; N 4.99 7.47 -2.14; N 7.48 5.81 -2.15; N -1.65 8.30 -2.14; N 0.84 6.64 -2.14; N 3.33 4.98 -2.15; N 5.82 3.32 -2.14; N 8.31 1.66 -2.14; N -0.82 4.15 -2.15; N 1.67 2.49 -2.15; N 4.16 0.83 -2.15; N 0.01 0.00 -2.14; Ti 2.50 9.13 -0.15; Ti 4.99 7.47 -0.15; Ti 7.48 5.81 -0.15; Ti -1.65 8.30 -0.15; Ti 0.84 6.64 -0.15; Ti 3.33 4.98 -0.15; Ti 5.82 3.32 -0.15; Ti 8.31 1.66 -0.15; Ti -0.82 4.15 -0.15; Ti 1.67 2.49 -0.15; Ti 4.16 0.83 -0.15; Ti 0.01 0.00 -0.15; N 2.91 7.05 0.00; N 5.40 5.39 0.00; N 7.89 3.73 0.00; N -1.23 6.22 0.00; N 1.25 4.56 0.00; N 3.74 2.90 0.00; N 6.23 1.24 0.00; N 4.57 9.54 0.00; N -0.41 2.07 0.00; N 2.08 0.41 0.00; N 0.42 8.71 0.00; N 7.06 7.88 0.00"}, "layers": [{"copies": 1, "per_nm²": 0.9, "each_further_copy_eV": {"rev-vdW-DF2": -1.82, "r²SCAN+rVV10": -1.85, "optB88-vdW": -1.88, "RPBE": -1.46, "range": "0.42 eV, 24% of their mean size (0.06 eV without RPBE)", "signs": "agree"}, "in_rev-vdW-DF2": {"copies_by_their_bonds": {"C to 1 Ti": 1}, "bonds_to_the_slab_Å": {"C–Ti": "2.18"}, "mean_bader_charge_e": -0.53, "work_function_eV": 3.66, "largest_move_of_a_slab_atom_Å": 0.27, "the_last_copy's_wavenumbers_cm-1": "20 122 134 406 528 530 1099 1380 1390 2894 2971 2973", "structure_Å": "C 10.85 0.00 2.29"}}, {"copies": 3, "per_nm²": 2.8, "each_further_copy_eV": {"rev-vdW-DF2": -1.8, "r²SCAN+rVV10": -1.83, "optB88-vdW": -1.86, "RPBE": -1.4, "range": "0.46 eV, 27% of their mean size (0.06 eV without RPBE)", "signs": "agree"}, "mean_of_all_copies_eV": {"rev-vdW-DF2": -1.81, "r²SCAN+rVV10": -1.84, "optB88-vdW": -1.87, "RPBE": -1.42}, "in_rev-vdW-DF2": {"copies_by_their_bonds": {"C to 1 Ti": 3}, "bonds_to_the_slab_Å": {"C–Ti": "2.16"}, "to_the_nearest_other_copy_Å": "4.23", "mean_bader_charge_e": -0.49, "work_function_eV": 4.38, "largest_move_of_a_slab_atom_Å": 0.29, "the_last_copy's_wavenumbers_cm-1": "46 125 135 414 523 525 1109 1375 1387 2902 2978 2979", "structure_Å": "C 5.78 3.36 2.29; C 2.52 9.18 2.29; C -1.60 8.25 2.29"}}, {"copies": 6, "per_nm²": 5.6, "each_further_copy_eV": {"rev-vdW-DF2": -1.73, "r²SCAN+rVV10": -1.75, "optB88-vdW": -1.8, "RPBE": -1.21, "range": "0.59 eV, 36% of their mean size (0.07 eV without RPBE)", "signs": "agree"}, "mean_of_all_copies_eV": {"rev-vdW-DF2": -1.77, "r²SCAN+rVV10": -1.79, "optB88-vdW": -1.83, "RPBE": -1.31}, "in_rev-vdW-DF2": {"copies_by_their_bonds": {"C to 1 Ti": 6}, "bonds_to_the_slab_Å": {"C–Ti": "2.13 to 2.14"}, "to_the_nearest_other_copy_Å": "3.47 to 4.01", "mean_bader_charge_e": -0.45, "work_function_eV": 5.01, "largest_move_of_a_slab_atom_Å": 0.3, "the_last_copy's_wavenumbers_cm-1": "115 157 164 421 496 531 1115 1363 1371 2906 2984 2986", "structure_Å": "C 5.87 3.28 2.28; C -1.03 4.27 2.27; C -1.70 8.29 2.28; C 1.86 2.35 2.27; C 5.19 7.35 2.27; C 2.31 9.27 2.27"}}, {"copies": 7, "per_nm²": 6.5, "each_further_copy_eV": {"rev-vdW-DF2": -1.44, "r²SCAN+rVV10": -1.46, "optB88-vdW": -1.5, "RPBE": -0.71, "range": "0.79 eV, 62% of their mean size (0.06 eV without RPBE)", "signs": "agree"}, "mean_of_all_copies_eV": {"rev-vdW-DF2": -1.72, "r²SCAN+rVV10": -1.75, "optB88-vdW": -1.78, "RPBE": -1.23}, "in_rev-vdW-DF2": {"copies_by_their_bonds": {"C to 1 Ti": 7}, "bonds_to_the_slab_Å": {"C–Ti": "2.13 to 2.15"}, "to_the_nearest_other_copy_Å": "3.42 to 3.89", "mean_bader_charge_e": -0.44, "work_function_eV": 5.14, "largest_move_of_a_slab_atom_Å": 0.31, "the_last_copy's_wavenumbers_cm-1": "133 164 194 423 494 528 1114 1360 1372 2907 2984 2989", "structure_Å": "C 1.58 2.56 2.27; C 7.64 5.70 2.28; C 8.54 1.49 2.26; C -1.57 8.74 2.24; C 4.79 7.60 2.27; C 5.44 3.08 2.24; C 1.08 6.49 2.26"}}, {"copies": 8, "per_nm²": 7.5, "each_further_copy_eV": {"rev-vdW-DF2": -1.24, "r²SCAN+rVV10": -1.26, "optB88-vdW": -1.29, "RPBE": -0.45, "range": "0.84 eV, 79% of their mean size (0.05 eV without RPBE)", "signs": "agree"}, "mean_of_all_copies_eV": {"rev-vdW-DF2": -1.66, "r²SCAN+rVV10": -1.68, "optB88-vdW": -1.72, "RPBE": -1.13}, "in_rev-vdW-DF2": {"copies_by_their_bonds": {"C to 1 Ti": 8}, "bonds_to_the_slab_Å": {"C–Ti": "2.12 to 2.14"}, "to_the_nearest_other_copy_Å": "3.34 to 3.70", "mean_bader_charge_e": -0.43, "work_function_eV": 5.25, "largest_move_of_a_slab_atom_Å": 0.33, "the_last_copy's_wavenumbers_cm-1": "183 188 291 417 492 524 1102 1369 1382 2938 3023 3059", "structure_Å": "C 0.86 6.16 2.23; C 5.37 3.15 2.23; C -1.66 8.73 2.24; C 8.71 1.82 2.24; C 1.71 2.54 2.26; C 4.96 7.42 2.30; C 2.22 9.33 2.25; C 7.78 5.63 2.25"}}, {"copies": 9, "per_nm²": 8.4, "each_further_copy_eV": {"rev-vdW-DF2": -0.84, "r²SCAN+rVV10": -0.87, "optB88-vdW": -0.88, "RPBE": 0.05, "range": "0.93 eV, 141% of their mean size (0.04 eV without RPBE)", "signs": "differ, but only by RPBE's"}, "mean_of_all_copies_eV": {"rev-vdW-DF2": -1.57, "r²SCAN+rVV10": -1.59, "optB88-vdW": -1.63, "RPBE": -1.0}, "in_rev-vdW-DF2": {"copies_by_their_bonds": {"C to 1 Ti": 9}, "bonds_to_the_slab_Å": {"C–Ti": "2.12 to 2.14"}, "to_the_nearest_other_copy_Å": "3.19 to 3.55", "mean_bader_charge_e": -0.42, "work_function_eV": 5.33, "largest_move_of_a_slab_atom_Å": 0.33, "the_last_copy's_wavenumbers_cm-1": "207 228 341 416 469 529 1098 1375 1391 2941 3014 3047", "structure_Å": "C -1.30 3.97 2.22; C 3.99 0.58 2.26; C 1.11 6.51 2.24; C 2.87 9.54 2.24; C 1.90 2.99 2.24; C 5.01 6.96 2.22; C 5.96 3.53 2.24; C -1.96 7.83 2.23; C 10.57 0.20 2.24"}}, {"copies": 10, "per_nm²": 9.3, "each_further_copy_eV": {"rev-vdW-DF2": -0.27, "r²SCAN+rVV10": -0.32, "optB88-vdW": -0.29, "RPBE": 0.7, "range": "1.02 eV, 258% of their mean size (0.05 eV without RPBE)", "signs": "differ, but only by RPBE's"}, "mean_of_all_copies_eV": {"rev-vdW-DF2": -1.44, "r²SCAN+rVV10": -1.47, "optB88-vdW": -1.5, "RPBE": -0.83}, "in_rev-vdW-DF2": {"copies_by_their_bonds": {"C to 1 Ti": 10}, "bonds_to_the_slab_Å": {"C–Ti": "2.12 to 2.17"}, "to_the_nearest_other_copy_Å": "3.00 to 3.25", "mean_bader_charge_e": -0.41, "work_function_eV": 5.34, "largest_move_of_a_slab_atom_Å": 0.3, "the_last_copy's_wavenumbers_cm-1": "187 311 389 408 493 500 1086 1378 1407 2992 3077 3153", "structure_Å": "C 3.09 8.58 2.15; C 5.98 3.38 2.26; C 6.93 9.49 2.21; C 1.50 2.42 2.26; C 0.25 7.18 2.15; C 8.50 1.35 2.24; C 4.16 0.55 2.25; C 7.19 6.27 2.21; C 3.32 5.25 2.25; C -1.01 4.46 2.24"}}, {"copies": 11, "per_nm²": 10.2, "each_further_copy_eV": {"rev-vdW-DF2": 0.29, "r²SCAN+rVV10": 0.32, "optB88-vdW": 0.3, "RPBE": 1.3, "range": "1.01 eV, 183% of their mean size (0.03 eV without RPBE)", "signs": "agree"}, "mean_of_all_copies_eV": {"rev-vdW-DF2": -1.28, "r²SCAN+rVV10": -1.3, "optB88-vdW": -1.33, "RPBE": -0.64}, "in_rev-vdW-DF2": {"copies_by_their_bonds": {"C to 1 Ti": 10, "C to 2 Ti; H to 1 Ti": 1}, "bonds_to_the_slab_Å": {"C–Ti": "2.10 to 2.40", "H–Ti": "2.10"}, "to_the_nearest_other_copy_Å": "2.79 to 3.29", "mean_bader_charge_e": -0.41, "work_function_eV": 5.32, "largest_move_of_a_slab_atom_Å": 0.57, "the_last_copy_is_bonded": "C to 2 Ti; H to 1 Ti", "the_last_copy's_wavenumbers_cm-1": "264 321 361 368 531 627 1189 1326 1405 2840 3108 3179", "structure_Å": "C 5.07 7.41 2.25; C 3.90 1.00 2.25; C 2.28 9.27 2.26; C -1.70 4.75 2.24; C 0.32 0.15 2.25; C 8.34 1.53 2.20; C -1.94 7.90 2.22; C 3.31 4.61 2.25; C 1.01 6.65 2.20; C 6.08 3.76 2.22; C 0.60 3.19 2.03"}}, {"copies": 12, "per_nm²": 11.2, "mean_of_all_copies_eV": {"rev-vdW-DF2": -1.15, "r²SCAN+rVV10": -1.15, "optB88-vdW": -1.19, "RPBE": -0.48}, "in_rev-vdW-DF2": {"copies_by_their_bonds": {"C to 1 Ti": 8, "C to 2 Ti; H to 1 Ti": 4}, "bonds_to_the_slab_Å": {"C–Ti": "2.11 to 2.58", "H–Ti": "2.02 to 2.08"}, "to_the_nearest_other_copy_Å": "2.61 to 3.04", "mean_bader_charge_e": -0.4, "work_function_eV": 5.09, "largest_move_of_a_slab_atom_Å": 0.83, "the_last_copy_is_bonded": "C to 1 Ti", "the_last_copy's_wavenumbers_cm-1": "288 329 400 448 465 598 1081 1404 1438 2999 3082 3090", "structure_Å": "C 5.87 3.20 2.29; C 4.38 7.74 2.05; C 1.31 7.57 2.04; C 3.81 0.98 2.23; C -0.43 4.82 2.63; C 7.13 5.96 2.23; C 2.89 9.80 2.63; C 8.77 2.59 2.04; C -1.59 8.18 2.29; C 6.60 9.89 2.23; C 1.06 2.76 2.05; C 3.28 4.91 2.23"}}, {"copies": 13, "per_nm²": 12.1, "mean_of_all_copies_eV": {"rev-vdW-DF2": -0.64, "r²SCAN+rVV10": -0.54, "optB88-vdW": -0.62, "RPBE": 0.09}, "in_rev-vdW-DF2": {"copies_by_their_bonds": {"C to 1 Ti": 6, "C to 1 N and 2 Ti; H to 1 Ti (×2)": 3, "C to 1 N": 2, "C to 2 Ti; H to 1 Ti": 2}, "bonds_to_the_slab_Å": {"C–N": "1.45 to 1.50", "C–Ti": "2.18 to 2.45", "H–Ti": "1.90 to 2.08"}, "to_the_nearest_other_copy_Å": "2.44 to 2.92", "mean_bader_charge_e": -0.17, "work_function_eV": 4.17, "largest_move_of_a_slab_atom_Å": 0.85, "the_last_copy_is_bonded": "C to 1 N and 2 Ti; H to 1 Ti (×2)", "the_last_copy's_wavenumbers_cm-1": "375 446 511 732 1049 1130 1283 1617 1680 2370 2762 3096", "structure_Å": "C 4.19 5.99 2.45; C 8.15 1.61 2.25; C 7.03 8.11 2.33; C 1.69 9.33 2.31; C -0.04 1.69 1.42; C 1.78 5.87 2.07; C 7.60 5.40 2.33; C 5.69 3.12 2.26; C 2.49 0.48 2.22; C -0.52 7.44 1.98; C 3.18 3.19 1.48; C -0.52 4.16 2.36; C 4.44 9.00 1.38"}}], "denser_layers": "The search stopped once further copies bound over 3.5 eV more weakly than a lone one on PET-MAD. Beyond 11 in the cell further copies are unbound against CH3(g) in every method, so those rows are forced packings. A real layer may saturate well before that, or take up more by rebuilding the face further.", "whether_the_methods_agree_on_further_copies": {"margin_eV": 0.05, "on_each_member's_sign": {"agree": 6, "disagree": 1, "too_close_to_tell": 1}, "on_each_pair's_order": {"agree": 27, "disagree": 0, "too_close_to_tell": 1}}, "doubts": ["Some of these results are doubtful; see the notes after them."], "notes_on_the_results": {"doubts": ["With 13 in the cell, the vibrating copy is bonded to a light atom of the slab, which is held still. By the reduced mass that can put the bond's stretch a quarter or more too low.", "With 12, 13 in the cell, atoms of the slab move by up to 0.8 Å, which the listed structures don't show. So those energies include a lifting of atoms or a rebuilding of the face, which wasn't searched for itself. They can lie several eV a cell above the lowest, so no further copy's energy is listed between such a row and the next."]}, "run_times": ["a search for a fragment's layers with the learned potential PET-MAD (152 atoms): 4,837 s on 16 vCPUs (Intel Xeon).", "anneals by molecular dynamics, and relaxations with a learned potential, and not DFT, 10 runs (100 to 148 atoms): 101 to 194 s each on one shared H100.", "relaxations with a learned potential, and not DFT, 10 runs (100 to 148 atoms): 1 to 3 s each on one shared H100.", "rev-vdW-DF2 relaxation of a slab in our DFT code, 38 runs (96 to 148 atoms): 45 to 392 s each on 16 vCPUs (AMD EPYC, Intel Xeon).", "rev-vdW-DF2 single point on a slab in our DFT code, with a search for lower electronic states, 12 runs (96 to 148 atoms): 50 to 1,081 s each on 16 vCPUs (AMD EPYC, Intel Xeon).", "r²SCAN+rVV10 single point on a slab in our DFT code, with a search for lower electronic states, 11 runs (96 to 148 atoms): 127 to 354 s each on 16 vCPUs (AMD EPYC, Intel Xeon).", "optB88-vdW single point on a slab in our DFT code, with a search for lower electronic states, 11 runs (96 to 148 atoms): 59 to 180 s each on 16 vCPUs (AMD EPYC, Intel Xeon).", "RPBE single point on a slab in our DFT code, with a search for lower electronic states, 11 runs (96 to 148 atoms): 39 to 123 s each on 16 vCPUs (AMD EPYC, Intel Xeon).", "rev-vdW-DF2 force constants of an adsorbate by finite differences in our DFT code, 10 runs (100 to 148 atoms): 302 to 1,161 s each on 16 vCPUs (AMD EPYC, Intel Xeon)."]}